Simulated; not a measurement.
{"material": "amorphous Si₀.₇Ge₀.₃O₂ on 4H-SiC", "family": "amorphous insulators on GaN and silicon carbide", "design": {"channel": "4H-SiC", "host": "Si", "guest": "Ge", "share": 0.3, "nitrogen": 0}, "what": "one periodic stack of amorphous Si₀.₇Ge₀.₃O₂ and 4H-SiC(0001), with two interfaces", "formula": "C120Ge11H24O84Si145", "method": "Quenched from the melt with the learned potential PET-MAD, and partly relaxed in r²SCAN with the channel's inner planes held. The barriers use this stack's line-up, HSE06 edges for the channel, and dielectric-dependent PBE0 edges for the vibrating glass. The channel is two mirrored halves, whose backs are capped with hydrogen and face each other across a gap.", "check_against_measurements": {"summary": "Barriers for holes were compared with 18 photoemission values from three groups, mostly of simple oxides on GaN. A change of insulator within one group's values was 0.63 eV off, against 1.03 eV for predicting no change, but among the metal oxides alone it was hardly better than predicting no change. Barriers for electrons failed the same check (1.6 eV off, no better than no change), and oxynitrides, the interface's own dipole and the other properties are unchecked.", "properties": {"barrier for holes": {"bar": "missed, with an error in a change of 0.63 eV, where 0.5 was allowed and predicting no change gives 1.03", "least_change_taken_as_resolved": "0.65 eV"}}, "failed": {"barrier for electrons": "an error in a change of 1.63 eV, against a bar of 0.50 and 1.60 for predicting no change"}}, "known_limit": "Against 12 measured cases on GaN and SiC, ten of this method's conduction edges were within about 0.8 eV, as often high as low. MgO's was about 3 eV too low, and that of an oxide of Al and Ti 1.5 eV too high. So a change in the barrier for electrons between insulators was no better than predicting none.", "caveats": ["By our own rule, a cell is partly crystallised if its cations' strongest Bragg peak is over half a perfect crystal's. Glassy ones have 0.15 to 0.4 of it, and some lie between.", "The hybrid's gaps of these glasses can miss those of real films by about 2 eV either way. Silica's is 9.9 eV against a measured 8.9 (Afanas'ev and Stesmans, 2000), and MgO's barriers on GaN are 2.3 eV for holes and 0.1 for electrons, against a measured 1.2 and 2.8 (Supardan and colleagues, 2019)."], "against_photoemission": "This very pair wasn't compared. In the check's SiO₂ on 4H-SiC, the insulator's conduction edge over the channel's valence edge is 0.13 eV above one group's measured value, and the barrier for holes is 0.88 eV above one group's measured value. This design may miss by another amount.", "quench_ps": 13.8, "partly_crystallised": false, "strongest_bragg_peak_of_the_cations": 0.231, "barriers_ev": {"electrons": 2.204, "holes": 2.814}, "r2scan_gap_at_one_k_point_ev": 0.028, "largest_force_left_ev_angstrom": 0.133, "structure_from_learned_potential": {"lattice_angstrom": [[9.228, 5.328, 0.0], [-9.228, 5.328, 0.0], [0.0, 0.0, 45.227]], "sites_fractional": [["Si", 0.9981, 0.503, 0.6087], ["Si", 0.1681, 0.8386, 0.6066], ["Si", 0.9982, 0.0055, 0.6057], ["Si", 0.163, 0.335, 0.6044], ["Si", 0.3313, 0.6615, 0.6081], ["Si", 0.3356, 0.1789, 0.6075], ["Si", 0.504, 0.5045, 0.6038], ["Si", 0.673, 0.8377, 0.6083], ["Si", 0.4994, 0.0035, 0.6062], ["Si", 0.6661, 0.3369, 0.6042], ["Si", 0.835, 0.6768, 0.6073], ["Si", 0.8285, 0.1661, 0.6066], ["C", 0.1673, 0.6687, 0.5934], ["C", 0.3342, 0.0076, 0.5931], ["C", 0.1667, 0.1696, 0.5919], ["C", 0.3333, 0.5006, 0.591], ["C", 0.4996, 0.8329, 0.5943], ["C", 0.5002, 0.3362, 0.5904], ["C", 0.6688, 0.6721, 0.5915], ["C", 0.8319, 0.0034, 0.5912], ["C", 0.6652, 0.1684, 0.5912], ["C", 0.8345, 0.507, 0.593], ["C", 0.0021, 0.8387, 0.5919], ["C", 0.9947, 0.3349, 0.5924], ["Si", 0.1667, 0.6666, 0.5513], ["Si", 0.3334, 0.0018, 0.551], ["Si", 0.1667, 0.1668, 0.5505], ["Si", 0.3333, 0.5005, 0.5501], ["Si", 0.4999, 0.8326, 0.5516], ["Si", 0.4996, 0.3332, 0.5498], ["Si", 0.6675, 0.6682, 0.5504], ["Si", 0.8327, 0.0004, 0.5504], ["Si", 0.6665, 0.1666, 0.5502], ["Si", 0.8342, 0.502, 0.551], ["Si", 0.0002, 0.834, 0.5507], ["Si", 0.9984, 0.3336, 0.5508], ["C", 0.1667, 0.5, 0.5365], ["C", 0.3333, 0.8333, 0.5365], ["C", 0.1667, 1.0, 0.5365], ["C", 0.3333, 0.3333, 0.5365], ["C", 0.5, 0.6667, 0.5365], ["C", 0.5, 0.1667, 0.5365], ["C", 0.6667, 0.5, 0.5365], ["C", 0.8333, 0.8333, 0.5365], ["C", 0.6667, 1.0, 0.5365], ["C", 0.8333, 0.3333, 0.5365], ["C", 0.0, 0.6667, 0.5365], ["C", 0.0, 0.1667, 0.5365], ["Si", 0.1667, 0.5, 0.4946], ["Si", 0.3333, 0.8333, 0.4946], ["Si", 0.1667, 1.0, 0.4946], ["Si", 0.3333, 0.3333, 0.4946], ["Si", 0.5, 0.6667, 0.4946], ["Si", 0.5, 0.1667, 0.4946], ["Si", 0.6667, 0.5, 0.4946], ["Si", 0.8333, 0.8333, 0.4946], ["Si", 0.6667, 1.0, 0.4946], ["Si", 0.8333, 0.3333, 0.4946], ["Si", 0.0, 0.6667, 0.4946], ["Si", 0.0, 0.1667, 0.4946], ["C", 0.1667, 0.6667, 0.4806], ["C", 0.3333, 0.0, 0.4806], ["C", 0.1667, 0.1667, 0.4806], ["C", 0.3333, 0.5, 0.4806], ["C", 0.5, 0.8333, 0.4806], ["C", 0.5, 0.3333, 0.4806], ["C", 0.6667, 0.6667, 0.4806], ["C", 0.8333, 0.0, 0.4806], ["C", 0.6667, 0.1667, 0.4806], ["C", 0.8333, 0.5, 0.4806], ["C", 0.0, 0.8333, 0.4806], ["C", 0.0, 0.3333, 0.4806], ["Si", 0.1667, 0.6667, 0.4389], ["Si", 0.3333, 0.0, 0.4389], ["Si", 0.1667, 0.1667, 0.4389], ["Si", 0.3333, 0.5, 0.4389], ["Si", 0.5, 0.8333, 0.4389], ["Si", 0.5, 0.3333, 0.4389], ["Si", 0.6667, 0.6667, 0.4389], ["Si", 0.8333, 0.0, 0.4389], ["Si", 0.6667, 0.1667, 0.4389], ["Si", 0.8333, 0.5, 0.4389], ["Si", 0.0, 0.8333, 0.4389], ["Si", 0.0, 0.3333, 0.4389], ["C", 1.0, 0.5, 0.4251], ["C", 0.1667, 0.8333, 0.4251], ["C", 0.0, 0.0, 0.4251], ["C", 0.1667, 0.3333, 0.4251], ["C", 0.3333, 0.6667, 0.4251], ["C", 0.3333, 0.1667, 0.4251], ["C", 0.5, 0.5, 0.4251], ["C", 0.6667, 0.8333, 0.4251], ["C", 0.5, 1.0, 0.4251], ["C", 0.6667, 0.3333, 0.4251], ["C", 0.8333, 0.6667, 0.4251], ["C", 0.8333, 0.1667, 0.4251], ["Si", 1.0, 0.5, 0.3832], ["Si", 0.1667, 0.8333, 0.3832], ["Si", 0.0, 0.0, 0.3832], ["Si", 0.1667, 0.3333, 0.3832], ["Si", 0.3333, 0.6667, 0.3832], ["Si", 0.3333, 0.1667, 0.3832], ["Si", 0.5, 0.5, 0.3832], ["Si", 0.6667, 0.8333, 0.3832], ["Si", 0.5, 1.0, 0.3832], ["Si", 0.6667, 0.3333, 0.3832], ["Si", 0.8333, 0.6667, 0.3832], ["Si", 0.8333, 0.1667, 0.3832], ["C", 0.1667, 0.6667, 0.3693], ["C", 0.3333, 0.0, 0.3693], ["C", 0.1667, 0.1667, 0.3693], ["C", 0.3333, 0.5, 0.3693], ["C", 0.5, 0.8333, 0.3693], ["C", 0.5, 0.3333, 0.3693], ["C", 0.6667, 0.6667, 0.3693], ["C", 0.8333, 0.0, 0.3693], ["C", 0.6667, 0.1667, 0.3693], ["C", 0.8333, 0.5, 0.3693], ["C", 0.0, 0.8333, 0.3693], ["C", 0.0, 0.3333, 0.3693], ["H", 0.1667, 0.6667, 0.3456], ["H", 0.3333, 0.0, 0.3456], ["H", 0.1667, 0.1667, 0.3456], ["H", 0.3333, 0.5, 0.3456], ["H", 0.5, 0.8333, 0.3456], ["H", 0.5, 0.3333, 0.3456], ["H", 0.6667, 0.6667, 0.3456], ["H", 0.8333, 0.0, 0.3456], ["H", 0.6667, 0.1667, 0.3456], ["H", 0.8333, 0.5, 0.3456], ["H", 0.0, 0.8333, 0.3456], ["H", 0.0, 0.3333, 0.3456], ["Si", 0.0066, 0.5076, 0.0006], ["Si", 0.1657, 0.8389, 0.0009], ["Si", 0.9991, 0.0042, 0.9997], ["Si", 0.1708, 0.3403, 0.0007], ["Si", 0.3385, 0.6768, 0.0001], ["Si", 0.3368, 0.1704, 0.9968], ["Si", 0.504, 0.5055, 0.0007], ["Si", 0.6693, 0.8332, 0.002], ["Si", 0.5033, 0.0017, 0.0011], ["Si", 0.6735, 0.3338, 0.9976], ["Si", 0.8314, 0.6691, 0.0001], ["Si", 0.8368, 0.1681, 0.0004], ["C", 0.1711, 0.6737, 0.0145], ["C", 0.3357, 0.0051, 0.0134], ["C", 0.1701, 0.17, 0.0127], ["C", 0.337, 0.507, 0.0138], ["C", 0.5042, 0.8368, 0.0151], ["C", 0.5041, 0.3352, 0.0118], ["C", 0.6683, 0.6678, 0.016], ["C", 0.8346, 0.0023, 0.0147], ["C", 0.6701, 0.1693, 0.0137], ["C", 0.8356, 0.5028, 0.0129], ["C", 0.9979, 0.8365, 0.0139], ["C", 0.0021, 0.3373, 0.0141], ["Si", 0.1676, 0.6679, 0.0559], ["Si", 0.3336, 0.0014, 0.0553], ["Si", 0.1677, 0.167, 0.055], ["Si", 0.3341, 0.5016, 0.0556], ["Si", 0.5005, 0.8336, 0.0562], ["Si", 0.5008, 0.3331, 0.0546], ["Si", 0.667, 0.6666, 0.0565], ["Si", 0.8336, 0.0004, 0.056], ["Si", 0.6673, 0.1674, 0.0555], ["Si", 0.8331, 0.5002, 0.0551], ["Si", 0.9991, 0.8338, 0.0556], ["Si", 0.0002, 0.3339, 0.0557], ["C", 0.1667, 0.5, 0.0695], ["C", 0.3333, 0.8333, 0.0695], ["C", 0.1667, 1.0, 0.0695], ["C", 0.3333, 0.3333, 0.0695], ["C", 0.5, 0.6667, 0.0695], ["C", 0.5, 0.1667, 0.0695], ["C", 0.6667, 0.5, 0.0695], ["C", 0.8333, 0.8333, 0.0695], ["C", 0.6667, 1.0, 0.0695], ["C", 0.8333, 0.3333, 0.0695], ["C", 0.0, 0.6667, 0.0695], ["C", 0.0, 0.1667, 0.0695], ["Si", 0.1667, 0.5, 0.1113], ["Si", 0.3333, 0.8333, 0.1113], ["Si", 0.1667, 1.0, 0.1113], ["Si", 0.3333, 0.3333, 0.1113], ["Si", 0.5, 0.6667, 0.1113], ["Si", 0.5, 0.1667, 0.1113], ["Si", 0.6667, 0.5, 0.1113], ["Si", 0.8333, 0.8333, 0.1113], ["Si", 0.6667, 1.0, 0.1113], ["Si", 0.8333, 0.3333, 0.1113], ["Si", 0.0, 0.6667, 0.1113], ["Si", 0.0, 0.1667, 0.1113], ["C", 0.1667, 0.6667, 0.1253], ["C", 0.3333, 0.0, 0.1253], ["C", 0.1667, 0.1667, 0.1253], ["C", 0.3333, 0.5, 0.1253], ["C", 0.5, 0.8333, 0.1253], ["C", 0.5, 0.3333, 0.1253], ["C", 0.6667, 0.6667, 0.1253], ["C", 0.8333, 0.0, 0.1253], ["C", 0.6667, 0.1667, 0.1253], ["C", 0.8333, 0.5, 0.1253], ["C", 0.0, 0.8333, 0.1253], ["C", 0.0, 0.3333, 0.1253], ["Si", 0.1667, 0.6667, 0.167], ["Si", 0.3333, 0.0, 0.167], ["Si", 0.1667, 0.1667, 0.167], ["Si", 0.3333, 0.5, 0.167], ["Si", 0.5, 0.8333, 0.167], ["Si", 0.5, 0.3333, 0.167], ["Si", 0.6667, 0.6667, 0.167], ["Si", 0.8333, 0.0, 0.167], ["Si", 0.6667, 0.1667, 0.167], ["Si", 0.8333, 0.5, 0.167], ["Si", 0.0, 0.8333, 0.167], ["Si", 0.0, 0.3333, 0.167], ["C", 1.0, 0.5, 0.1808], ["C", 0.1667, 0.8333, 0.1808], ["C", 0.0, 0.0, 0.1808], ["C", 0.1667, 0.3333, 0.1808], ["C", 0.3333, 0.6667, 0.1808], ["C", 0.3333, 0.1667, 0.1808], ["C", 0.5, 0.5, 0.1808], ["C", 0.6667, 0.8333, 0.1808], ["C", 0.5, 1.0, 0.1808], ["C", 0.6667, 0.3333, 0.1808], ["C", 0.8333, 0.6667, 0.1808], ["C", 0.8333, 0.1667, 0.1808], ["Si", 1.0, 0.5, 0.2227], ["Si", 0.1667, 0.8333, 0.2227], ["Si", 0.0, 0.0, 0.2227], ["Si", 0.1667, 0.3333, 0.2227], ["Si", 0.3333, 0.6667, 0.2227], ["Si", 0.3333, 0.1667, 0.2227], ["Si", 0.5, 0.5, 0.2227], ["Si", 0.6667, 0.8333, 0.2227], ["Si", 0.5, 1.0, 0.2227], ["Si", 0.6667, 0.3333, 0.2227], ["Si", 0.8333, 0.6667, 0.2227], ["Si", 0.8333, 0.1667, 0.2227], ["C", 0.1667, 0.6667, 0.2366], ["C", 0.3333, 0.0, 0.2366], ["C", 0.1667, 0.1667, 0.2366], ["C", 0.3333, 0.5, 0.2366], ["C", 0.5, 0.8333, 0.2366], ["C", 0.5, 0.3333, 0.2366], ["C", 0.6667, 0.6667, 0.2366], ["C", 0.8333, 0.0, 0.2366], ["C", 0.6667, 0.1667, 0.2366], ["C", 0.8333, 0.5, 0.2366], ["C", 0.0, 0.8333, 0.2366], ["C", 0.0, 0.3333, 0.2366], ["H", 0.1667, 0.6667, 0.2603], ["H", 0.3333, 0.0, 0.2603], ["H", 0.1667, 0.1667, 0.2603], ["H", 0.3333, 0.5, 0.2603], ["H", 0.5, 0.8333, 0.2603], ["H", 0.5, 0.3333, 0.2603], ["H", 0.6667, 0.6667, 0.2603], ["H", 0.8333, 0.0, 0.2603], ["H", 0.6667, 0.1667, 0.2603], ["H", 0.8333, 0.5, 0.2603], ["H", 0.0, 0.8333, 0.2603], ["H", 0.0, 0.3333, 0.2603], ["O", 0.3162, 0.8786, 0.9226], ["O", 0.6761, 0.2238, 0.6881], ["O", 0.5522, 0.3169, 0.7588], ["Si", 0.3768, 0.2735, 0.7569], ["Ge", 0.6747, 0.6536, 0.8782], ["Si", 0.1585, 0.8541, 0.93], ["O", 0.3556, 0.4862, 0.8045], ["O", 0.379, 0.4211, 0.75], ["Si", 0.1242, 0.7996, 0.7716], ["O", 0.7655, 0.2684, 0.7552], ["O", 0.3695, 0.8399, 0.8482], ["O", 0.5503, 0.8462, 0.8077], ["Ge", 0.7444, 0.9705, 0.7167], ["Ge", 0.2963, 0.4552, 0.8411], ["O", 0.2934, 0.6105, 0.7615], ["O", 0.3493, 0.7063, 0.9642], ["O", 0.3075, 0.153, 0.7316], ["Si", 0.2466, 0.151, 0.8217], ["O", 0.6153, 0.2734, 0.8521], ["O", 0.3457, 0.1741, 0.9606], ["O", 0.6729, 0.7765, 0.8541], ["O", 0.7989, 0.981, 0.9121], ["O", 0.5141, 0.5008, 0.6393], ["O", 0.6716, 0.8148, 0.966], ["Si", 0.4279, 0.3691, 0.6629], ["O", 0.0391, 0.3674, 0.7587], ["O", 0.8969, 0.3943, 0.9192], ["Ge", 0.3047, 0.1722, 0.9219], ["Ge", 0.521, 0.8099, 0.8465], ["Ge", 0.7417, 0.5108, 0.7684], ["O", 0.6557, 0.3291, 0.6393], ["O", 0.9895, 0.0139, 0.641], ["O", 0.0723, 0.0381, 0.819], ["O", 0.6698, 0.9316, 0.7525], ["O", 0.1771, 0.3531, 0.9655], ["O", 0.8425, 0.1622, 0.9645], ["Si", 0.6631, 0.6697, 0.9502], ["Si", 0.3351, 0.0174, 0.7257], ["Si", 0.2345, 0.4734, 0.6631], ["O", 0.4935, 0.0639, 0.7402], ["O", 0.6905, 0.3219, 0.9619], ["O", 0.9885, 0.009, 0.9636], ["Si", 0.5567, 0.3277, 0.8793], ["O", 0.0292, 0.8906, 0.6842], ["Ge", 0.9152, 0.0864, 0.9395], ["O", 0.4002, 0.6186, 0.8592], ["O", 0.6685, 0.1395, 0.9158], ["O", 0.3063, 0.2056, 0.7884], ["O", 0.1509, 0.848, 0.9658], ["O", 0.1216, 0.5259, 0.8072], ["O", 0.8106, 0.8965, 0.7957], ["O", 0.8089, 0.1567, 0.6426], ["O", 0.1252, 0.4739, 0.6861], ["Si", 0.1498, 0.8491, 0.677], ["O", 0.7965, 0.8577, 0.7002], ["O", 0.3348, 0.4237, 0.6813], ["O", 0.2874, 0.2842, 0.8443], ["Si", 0.951, 0.8878, 0.8038], ["O", 0.8547, 0.6939, 0.8801], ["O", 0.5413, 0.3685, 0.6863], ["O", 0.1277, 0.8283, 0.8594], ["O", 0.8425, 0.7042, 0.6425], ["O", 0.9278, 0.4298, 0.7146], ["Si", 0.7268, 0.3028, 0.9272], ["O", 0.0476, 0.6269, 0.764], ["Si", 0.6518, 0.839, 0.7822], ["Si", 0.2645, 0.8914, 0.8362], ["Si", 0.4236, 0.8511, 0.9429], ["Ge", 0.6517, 0.0807, 0.6654], ["O", 0.1579, 0.34, 0.6397], ["O", 0.1525, 0.9952, 0.918], ["O", 0.3461, 0.2178, 0.6431], ["O", 0.9088, 0.7458, 0.8239], ["O", 0.038, 0.2171, 0.9157], ["Si", 0.9064, 0.3004, 0.7347], ["Si", 0.0367, 0.54, 0.9297], ["O", 0.8315, 0.5134, 0.6797], ["O", 0.6995, 0.8471, 0.6436], ["O", 0.625, 0.9784, 0.8674], ["O", 0.4153, 0.1832, 0.8928], ["O", 0.0078, 0.8544, 0.773], ["Si", 0.685, 0.3685, 0.6743], ["O", 0.5726, 0.6689, 0.7711], ["O", 0.6432, 0.6653, 0.9159], ["O", 0.5323, 0.8506, 0.9191], ["O", 0.3232, 0.0645, 0.8345], ["O", 0.5023, 0.9888, 0.9655], ["O", 0.3062, 0.9699, 0.6919], ["O", 0.2309, 0.8798, 0.7452], ["O", 0.1798, 0.849, 0.6418], ["Si", 0.4002, 0.5512, 0.7718], ["O", 0.5211, 0.5294, 0.9649], ["O", 0.3205, 0.6259, 0.6436], ["O", 0.9992, 0.5034, 0.6439], ["O", 0.1031, 0.6937, 0.6906], ["O", 0.8061, 0.6674, 0.964], ["Ge", 0.1872, 0.3767, 0.9272], ["O", 0.0253, 0.5276, 0.9655], ["Si", 0.6576, 0.9923, 0.9018], ["Si", 0.5974, 0.1861, 0.7628], ["Ge", 0.8699, 0.8609, 0.664], ["O", 0.5017, 0.0097, 0.642], ["O", 0.9531, 0.5468, 0.854], ["Si", 0.1238, 0.5304, 0.7714], ["O", 0.7339, 0.4416, 0.8045], ["O", 0.5543, 0.4717, 0.8684], ["O", 0.2059, 0.8304, 0.803], ["O", 0.8413, 0.2834, 0.8261], ["O", 0.8847, 0.1524, 0.7202], ["O", 0.586, 0.1566, 0.7982], ["O", 0.3242, 0.3458, 0.9157], ["Ge", 0.0046, 0.4354, 0.8361], ["Si", 0.997, 0.5232, 0.6827], ["O", 0.6084, 0.9535, 0.6929], ["Si", 0.6922, 0.2874, 0.8208], ["Si", 0.962, 0.7035, 0.8542], ["O", 0.1181, 0.3913, 0.8555], ["O", 0.6603, 0.3831, 0.9082], ["O", 0.0453, 0.6895, 0.9195], ["O", 0.1782, 0.5305, 0.9186]]}, "structure_after_r2scan": {"lattice_angstrom": [[9.228, 5.328, 0.0], [-9.228, 5.328, 0.0], [0.0, 0.0, 45.227]], "sites_fractional": [["Si", 0.998, 0.4997, 0.6086], ["Si", 0.1677, 0.8351, 0.607], ["Si", 0.9983, 0.0027, 0.6061], ["Si", 0.164, 0.3362, 0.6053], ["Si", 0.3354, 0.6627, 0.6072], ["Si", 0.3357, 0.1769, 0.6078], ["Si", 0.5041, 0.5018, 0.604], ["Si", 0.6731, 0.8345, 0.6076], ["Si", 0.4994, 0.0004, 0.606], ["Si", 0.6671, 0.3351, 0.605], ["Si", 0.8351, 0.6718, 0.6071], ["Si", 0.8273, 0.1626, 0.6071], ["C", 0.1669, 0.6657, 0.5936], ["C", 0.3325, 0.0041, 0.5935], ["C", 0.1657, 0.1684, 0.5927], ["C", 0.3335, 0.4986, 0.591], ["C", 0.5005, 0.8314, 0.5934], ["C", 0.5005, 0.3332, 0.5908], ["C", 0.6682, 0.668, 0.5914], ["C", 0.8316, 0.0009, 0.5913], ["C", 0.6644, 0.1662, 0.5915], ["C", 0.8343, 0.503, 0.5928], ["C", 0.0014, 0.8354, 0.5922], ["C", 0.9938, 0.3314, 0.5928], ["Si", 0.1669, 0.6664, 0.5513], ["Si", 0.3336, 0.0017, 0.5512], ["Si", 0.1669, 0.1671, 0.5508], ["Si", 0.3337, 0.5003, 0.5501], ["Si", 0.5008, 0.8329, 0.5512], ["Si", 0.5001, 0.3331, 0.55], ["Si", 0.6677, 0.6678, 0.5503], ["Si", 0.8334, 0.0006, 0.5504], ["Si", 0.6669, 0.1668, 0.5504], ["Si", 0.8344, 0.5015, 0.5509], ["Si", 0.0006, 0.8339, 0.5507], ["Si", 0.9986, 0.3331, 0.5509], ["C", 0.1667, 0.5, 0.5365], ["C", 0.3333, 0.8333, 0.5365], ["C", 0.1667, 1.0, 0.5365], ["C", 0.3333, 0.3333, 0.5365], ["C", 0.5, 0.6667, 0.5365], ["C", 0.5, 0.1667, 0.5365], ["C", 0.6667, 0.5, 0.5365], ["C", 0.8333, 0.8333, 0.5365], ["C", 0.6667, 1.0, 0.5365], ["C", 0.8333, 0.3333, 0.5365], ["C", 0.0, 0.6667, 0.5365], ["C", 0.0, 0.1667, 0.5365], ["Si", 0.1667, 0.5, 0.4946], ["Si", 0.3333, 0.8333, 0.4946], ["Si", 0.1667, 1.0, 0.4946], ["Si", 0.3333, 0.3333, 0.4946], ["Si", 0.5, 0.6667, 0.4946], ["Si", 0.5, 0.1667, 0.4946], ["Si", 0.6667, 0.5, 0.4946], ["Si", 0.8333, 0.8333, 0.4946], ["Si", 0.6667, 1.0, 0.4946], ["Si", 0.8333, 0.3333, 0.4946], ["Si", 0.0, 0.6667, 0.4946], ["Si", 0.0, 0.1667, 0.4946], ["C", 0.1667, 0.6667, 0.4806], ["C", 0.3333, 0.0, 0.4806], ["C", 0.1667, 0.1667, 0.4806], ["C", 0.3333, 0.5, 0.4806], ["C", 0.5, 0.8333, 0.4806], ["C", 0.5, 0.3333, 0.4806], ["C", 0.6667, 0.6667, 0.4806], ["C", 0.8333, 0.0, 0.4806], ["C", 0.6667, 0.1667, 0.4806], ["C", 0.8333, 0.5, 0.4806], ["C", 0.0, 0.8333, 0.4806], ["C", 0.0, 0.3333, 0.4806], ["Si", 0.1667, 0.6667, 0.4389], ["Si", 0.3333, 0.0, 0.4389], ["Si", 0.1667, 0.1667, 0.4389], ["Si", 0.3333, 0.5, 0.4389], ["Si", 0.5, 0.8333, 0.4389], ["Si", 0.5, 0.3333, 0.4389], ["Si", 0.6667, 0.6667, 0.4389], ["Si", 0.8333, 0.0, 0.4389], ["Si", 0.6667, 0.1667, 0.4389], ["Si", 0.8333, 0.5, 0.4389], ["Si", 0.0, 0.8333, 0.4389], ["Si", 0.0, 0.3333, 0.4389], ["C", 1.0, 0.5, 0.4251], ["C", 0.1667, 0.8333, 0.4251], ["C", 0.0, 0.0, 0.4251], ["C", 0.1667, 0.3333, 0.4251], ["C", 0.3333, 0.6667, 0.4251], ["C", 0.3333, 0.1667, 0.4251], ["C", 0.5, 0.5, 0.4251], ["C", 0.6667, 0.8333, 0.4251], ["C", 0.5, 1.0, 0.4251], ["C", 0.6667, 0.3333, 0.4251], ["C", 0.8333, 0.6667, 0.4251], ["C", 0.8333, 0.1667, 0.4251], ["Si", 1.0, 0.5, 0.3832], ["Si", 0.1667, 0.8333, 0.3832], ["Si", 0.0, 0.0, 0.3832], ["Si", 0.1667, 0.3333, 0.3832], ["Si", 0.3333, 0.6667, 0.3832], ["Si", 0.3333, 0.1667, 0.3832], ["Si", 0.5, 0.5, 0.3832], ["Si", 0.6667, 0.8333, 0.3832], ["Si", 0.5, 1.0, 0.3832], ["Si", 0.6667, 0.3333, 0.3832], ["Si", 0.8333, 0.6667, 0.3832], ["Si", 0.8333, 0.1667, 0.3832], ["C", 0.1667, 0.6667, 0.3693], ["C", 0.3333, 0.0, 0.3693], ["C", 0.1667, 0.1667, 0.3693], ["C", 0.3333, 0.5, 0.3693], ["C", 0.5, 0.8333, 0.3693], ["C", 0.5, 0.3333, 0.3693], ["C", 0.6667, 0.6667, 0.3693], ["C", 0.8333, 0.0, 0.3693], ["C", 0.6667, 0.1667, 0.3693], ["C", 0.8333, 0.5, 0.3693], ["C", 0.0, 0.8333, 0.3693], ["C", 0.0, 0.3333, 0.3693], ["H", 0.1667, 0.6667, 0.3456], ["H", 0.3333, 0.0, 0.3456], ["H", 0.1667, 0.1667, 0.3456], ["H", 0.3333, 0.5, 0.3456], ["H", 0.5, 0.8333, 0.3456], ["H", 0.5, 0.3333, 0.3456], ["H", 0.6667, 0.6667, 0.3456], ["H", 0.8333, 0.0, 0.3456], ["H", 0.6667, 0.1667, 0.3456], ["H", 0.8333, 0.5, 0.3456], ["H", 0.0, 0.8333, 0.3456], ["H", 0.0, 0.3333, 0.3456], ["Si", 0.0035, 0.5016, 0.0005], ["Si", 0.1623, 0.8324, 0.0008], ["Si", 0.997, 0.999, 0.9999], ["Si", 0.1678, 0.3345, 0.0004], ["Si", 0.3347, 0.6706, 0.0003], ["Si", 0.333, 0.1642, 0.9969], ["Si", 0.5005, 0.4998, 0.0005], ["Si", 0.6664, 0.8274, 0.0014], ["Si", 0.4997, 0.9956, 0.0006], ["Si", 0.6702, 0.3274, 0.9971], ["Si", 0.8289, 0.6636, 0.9998], ["Si", 0.8335, 0.1623, 0.0002], ["C", 0.1674, 0.6679, 0.0145], ["C", 0.3327, 0.9993, 0.0131], ["C", 0.1675, 0.1654, 0.0128], ["C", 0.3336, 0.5013, 0.0136], ["C", 0.5017, 0.8317, 0.0148], ["C", 0.5013, 0.33, 0.0114], ["C", 0.6654, 0.6627, 0.0157], ["C", 0.8315, 0.9968, 0.0145], ["C", 0.6666, 0.1635, 0.0134], ["C", 0.8326, 0.4972, 0.0125], ["C", 0.9956, 0.8315, 0.0138], ["C", 0.9993, 0.3319, 0.0138], ["Si", 0.1672, 0.6672, 0.0558], ["Si", 0.3333, 0.0006, 0.0551], ["Si", 0.1674, 0.1663, 0.055], ["Si", 0.3337, 0.5008, 0.0554], ["Si", 0.5005, 0.8331, 0.0559], ["Si", 0.5006, 0.3324, 0.0544], ["Si", 0.6667, 0.6662, 0.0563], ["Si", 0.833, 0.9995, 0.0558], ["Si", 0.6668, 0.1665, 0.0552], ["Si", 0.8327, 0.4994, 0.0549], ["Si", 0.9987, 0.833, 0.0555], ["Si", 0.9999, 0.3331, 0.0555], ["C", 0.1667, 0.5, 0.0695], ["C", 0.3333, 0.8333, 0.0695], ["C", 0.1667, 1.0, 0.0695], ["C", 0.3333, 0.3333, 0.0695], ["C", 0.5, 0.6667, 0.0695], ["C", 0.5, 0.1667, 0.0695], ["C", 0.6667, 0.5, 0.0695], ["C", 0.8333, 0.8333, 0.0695], ["C", 0.6667, 1.0, 0.0695], ["C", 0.8333, 0.3333, 0.0695], ["C", 0.0, 0.6667, 0.0695], ["C", 0.0, 0.1667, 0.0695], ["Si", 0.1667, 0.5, 0.1113], ["Si", 0.3333, 0.8333, 0.1113], ["Si", 0.1667, 1.0, 0.1113], ["Si", 0.3333, 0.3333, 0.1113], ["Si", 0.5, 0.6667, 0.1113], ["Si", 0.5, 0.1667, 0.1113], ["Si", 0.6667, 0.5, 0.1113], ["Si", 0.8333, 0.8333, 0.1113], ["Si", 0.6667, 1.0, 0.1113], ["Si", 0.8333, 0.3333, 0.1113], ["Si", 0.0, 0.6667, 0.1113], ["Si", 0.0, 0.1667, 0.1113], ["C", 0.1667, 0.6667, 0.1253], ["C", 0.3333, 0.0, 0.1253], ["C", 0.1667, 0.1667, 0.1253], ["C", 0.3333, 0.5, 0.1253], ["C", 0.5, 0.8333, 0.1253], ["C", 0.5, 0.3333, 0.1253], ["C", 0.6667, 0.6667, 0.1253], ["C", 0.8333, 0.0, 0.1253], ["C", 0.6667, 0.1667, 0.1253], ["C", 0.8333, 0.5, 0.1253], ["C", 0.0, 0.8333, 0.1253], ["C", 0.0, 0.3333, 0.1253], ["Si", 0.1667, 0.6667, 0.167], ["Si", 0.3333, 0.0, 0.167], ["Si", 0.1667, 0.1667, 0.167], ["Si", 0.3333, 0.5, 0.167], ["Si", 0.5, 0.8333, 0.167], ["Si", 0.5, 0.3333, 0.167], ["Si", 0.6667, 0.6667, 0.167], ["Si", 0.8333, 0.0, 0.167], ["Si", 0.6667, 0.1667, 0.167], ["Si", 0.8333, 0.5, 0.167], ["Si", 0.0, 0.8333, 0.167], ["Si", 0.0, 0.3333, 0.167], ["C", 1.0, 0.5, 0.1808], ["C", 0.1667, 0.8333, 0.1808], ["C", 0.0, 0.0, 0.1808], ["C", 0.1667, 0.3333, 0.1808], ["C", 0.3333, 0.6667, 0.1808], ["C", 0.3333, 0.1667, 0.1808], ["C", 0.5, 0.5, 0.1808], ["C", 0.6667, 0.8333, 0.1808], ["C", 0.5, 1.0, 0.1808], ["C", 0.6667, 0.3333, 0.1808], ["C", 0.8333, 0.6667, 0.1808], ["C", 0.8333, 0.1667, 0.1808], ["Si", 1.0, 0.5, 0.2227], ["Si", 0.1667, 0.8333, 0.2227], ["Si", 0.0, 0.0, 0.2227], ["Si", 0.1667, 0.3333, 0.2227], ["Si", 0.3333, 0.6667, 0.2227], ["Si", 0.3333, 0.1667, 0.2227], ["Si", 0.5, 0.5, 0.2227], ["Si", 0.6667, 0.8333, 0.2227], ["Si", 0.5, 1.0, 0.2227], ["Si", 0.6667, 0.3333, 0.2227], ["Si", 0.8333, 0.6667, 0.2227], ["Si", 0.8333, 0.1667, 0.2227], ["C", 0.1667, 0.6667, 0.2366], ["C", 0.3333, 0.0, 0.2366], ["C", 0.1667, 0.1667, 0.2366], ["C", 0.3333, 0.5, 0.2366], ["C", 0.5, 0.8333, 0.2366], ["C", 0.5, 0.3333, 0.2366], ["C", 0.6667, 0.6667, 0.2366], ["C", 0.8333, 0.0, 0.2366], ["C", 0.6667, 0.1667, 0.2366], ["C", 0.8333, 0.5, 0.2366], ["C", 0.0, 0.8333, 0.2366], ["C", 0.0, 0.3333, 0.2366], ["H", 0.1667, 0.6667, 0.2603], ["H", 0.3333, 0.0, 0.2603], ["H", 0.1667, 0.1667, 0.2603], ["H", 0.3333, 0.5, 0.2603], ["H", 0.5, 0.8333, 0.2603], ["H", 0.5, 0.3333, 0.2603], ["H", 0.6667, 0.6667, 0.2603], ["H", 0.8333, 0.0, 0.2603], ["H", 0.6667, 0.1667, 0.2603], ["H", 0.8333, 0.5, 0.2603], ["H", 0.0, 0.8333, 0.2603], ["H", 0.0, 0.3333, 0.2603], ["O", 0.308, 0.8638, 0.9223], ["O", 0.6454, 0.1936, 0.688], ["O", 0.5486, 0.2867, 0.7608], ["Si", 0.3713, 0.2349, 0.7596], ["Ge", 0.6616, 0.6141, 0.878], ["Si", 0.1495, 0.8369, 0.93], ["O", 0.3435, 0.4428, 0.8076], ["O", 0.3634, 0.3773, 0.7528], ["Si", 0.123, 0.759, 0.7718], ["O", 0.7677, 0.252, 0.7488], ["O", 0.3574, 0.7913, 0.8492], ["O", 0.5439, 0.8081, 0.8085], ["Ge", 0.7224, 0.9204, 0.717], ["Ge", 0.2948, 0.4121, 0.8447], ["O", 0.2868, 0.5713, 0.7643], ["O", 0.3419, 0.6952, 0.9643], ["O", 0.3033, 0.1165, 0.7337], ["Si", 0.2359, 0.1045, 0.8234], ["O", 0.593, 0.2246, 0.8516], ["O", 0.337, 0.161, 0.9605], ["O", 0.6659, 0.7368, 0.8528], ["O", 0.792, 0.9579, 0.913], ["O", 0.513, 0.4961, 0.6395], ["O", 0.6679, 0.8053, 0.9653], ["Si", 0.4277, 0.3661, 0.6634], ["O", 0.0395, 0.3392, 0.7508], ["O", 0.8901, 0.3777, 0.9192], ["Ge", 0.2925, 0.152, 0.9222], ["Ge", 0.5151, 0.7718, 0.8476], ["Ge", 0.7348, 0.4916, 0.7754], ["O", 0.6629, 0.332, 0.6403], ["O", 0.9827, 0.002, 0.6415], ["O", 0.0618, 0.993, 0.8196], ["O", 0.6419, 0.8709, 0.7518], ["O", 0.173, 0.3402, 0.965], ["O", 0.8354, 0.1516, 0.9641], ["Si", 0.6585, 0.6587, 0.9498], ["Si", 0.3355, 0.9849, 0.7272], ["Si", 0.2508, 0.4886, 0.6636], ["O", 0.4983, 0.0382, 0.7395], ["O", 0.6834, 0.308, 0.9613], ["O", 0.986, 0.0002, 0.9637], ["Si", 0.5427, 0.2889, 0.8786], ["O", 0.0282, 0.8888, 0.6839], ["Ge", 0.9062, 0.071, 0.94], ["O", 0.3982, 0.5791, 0.8619], ["O", 0.6658, 0.1188, 0.9148], ["O", 0.3005, 0.164, 0.7906], ["O", 0.1438, 0.8328, 0.9657], ["O", 0.0844, 0.4499, 0.8044], ["O", 0.8049, 0.8553, 0.7933], ["O", 0.8028, 0.1456, 0.643], ["O", 0.1594, 0.5194, 0.6869], ["Si", 0.1421, 0.8361, 0.6776], ["O", 0.7725, 0.8091, 0.6987], ["O", 0.3384, 0.4254, 0.6818], ["O", 0.2739, 0.2352, 0.8464], ["Si", 0.9436, 0.8457, 0.8032], ["O", 0.8384, 0.6452, 0.8787], ["O", 0.5379, 0.3619, 0.687], ["O", 0.1129, 0.7844, 0.8589], ["O", 0.8401, 0.6886, 0.6428], ["O", 0.9287, 0.3417, 0.699], ["Si", 0.7204, 0.2812, 0.9273], ["O", 0.0433, 0.5882, 0.7621], ["Si", 0.64, 0.7936, 0.7829], ["Si", 0.2528, 0.8428, 0.8369], ["Si", 0.4161, 0.8385, 0.9429], ["Ge", 0.6451, 0.0606, 0.6658], ["O", 0.1614, 0.3532, 0.6407], ["O", 0.1397, 0.9757, 0.9178], ["O", 0.345, 0.2151, 0.6435], ["O", 0.8962, 0.6985, 0.8223], ["O", 0.0253, 0.2008, 0.9156], ["Si", 0.9007, 0.2558, 0.7293], ["Si", 0.0296, 0.524, 0.9297], ["O", 0.8242, 0.484, 0.6862], ["O", 0.6978, 0.8374, 0.6428], ["O", 0.6194, 0.9431, 0.8674], ["O", 0.4009, 0.1525, 0.8936], ["O", 0.0093, 0.8174, 0.773], ["Si", 0.6755, 0.3488, 0.6761], ["O", 0.5627, 0.6198, 0.7744], ["O", 0.6386, 0.6439, 0.9152], ["O", 0.522, 0.8307, 0.9194], ["O", 0.3131, 0.0156, 0.8344], ["O", 0.4962, 0.9788, 0.9648], ["O", 0.2995, 0.9413, 0.6931], ["O", 0.2381, 0.8448, 0.7467], ["O", 0.173, 0.8354, 0.6425], ["Si", 0.3885, 0.5071, 0.775], ["O", 0.5157, 0.5206, 0.9646], ["O", 0.3366, 0.6354, 0.6428], ["O", 0.991, 0.4922, 0.6441], ["O", 0.071, 0.6767, 0.6915], ["O", 0.8018, 0.658, 0.9637], ["Ge", 0.1772, 0.3593, 0.9267], ["O", 0.0201, 0.5148, 0.9652], ["Si", 0.6512, 0.9677, 0.9019], ["Si", 0.605, 0.1646, 0.7612], ["Ge", 0.8613, 0.8434, 0.6635], ["O", 0.4982, 0.9977, 0.6417], ["O", 0.9471, 0.5051, 0.853], ["Si", 0.1123, 0.4857, 0.77], ["O", 0.7353, 0.3976, 0.8072], ["O", 0.5414, 0.4328, 0.8668], ["O", 0.1955, 0.7755, 0.8038], ["O", 0.8284, 0.2301, 0.8311], ["O", 0.8704, 0.0947, 0.7224], ["O", 0.6, 0.122, 0.7958], ["O", 0.3102, 0.3233, 0.9142], ["Ge", 0.9944, 0.3862, 0.8374], ["Si", 0.9922, 0.5034, 0.6816], ["O", 0.6013, 0.9277, 0.692], ["Si", 0.6854, 0.2392, 0.8224], ["Si", 0.9485, 0.6575, 0.8533], ["O", 0.1165, 0.3584, 0.8574], ["O", 0.6505, 0.3532, 0.9067], ["O", 0.0374, 0.6728, 0.9192], ["O", 0.1704, 0.5144, 0.918]]}, "definitions": "The barrier for holes is the channel's valence edge less the insulator's, and that for electrons is the insulator's conduction edge less the channel's. By our own rule, the glass's valence edge passes over one filled level for every 20 anions, which in oxides usually puts it 0.2 to 0.7 eV under the highest, and with nitrogen can put it further. Its conduction edge passes over up to as many empty levels that are spread over fewer than ten atoms.", "run_times": ["r²SCAN and HSE06 on the channel's crystal (8 atoms): 8 s on 16 vCPUs (Intel Xeon).", "melt, quench and vibrations of the glass with PET-MAD, 6 runs (120 atoms): 1,180 to 2,224 s each on 4 vCPUs (AMD EPYC, Intel Xeon).", "r²SCAN relaxation of the glass in the DFT code, 6 runs (120 atoms): 95 to 246 s each on 16 vCPUs (AMD EPYC, Intel Xeon).", "levels of the glass in the DFT code, once with HSE06 and twice with dielectric-dependent PBE0, 6 runs (120 atoms): 286 to 622 s each on 16 vCPUs (AMD EPYC).", "melt and quench of the insulator on the channel with PET-MAD, 10 runs (288 atoms): 823 to 2,573 s each on 16 vCPUs (AMD EPYC, Intel Xeon).", "r²SCAN relaxation of the stack in the DFT code, 10 runs (384 atoms): 162 to 491 s each on 16 vCPUs (AMD EPYC, Intel Xeon)."]}